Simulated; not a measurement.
{"fragment": "Rh(CH2CHCH2)2(CH2CHCH)", "formula": "RhC9H14", "face": "Rh(111)", "about": "Part of a network of reactions for the thermal atomic layer deposition of Rh on itself. The slab was cut from the crystal at rev-vdW-DF2's lattice (a = 3.811 Å), and is 6.6 Å thick, with its lowest 50% of atoms held. In rev-vdW-DF2's tests of this slab with Cl, CO and an adatom, a finer k-mesh than the energies' moved an energy of adsorption by up to 0.01 eV (0.6%), a wider cell (where the site was the same) by 0.04 eV (2.1%), and more held layers by 0.06 eV (3.0%), where the percentages are of those energies' mean size. The clean slab has no moment in rev-vdW-DF2, but r²SCAN+rVV10 has a magnetic state that is 3 meV an atom lower, which isn't used.", "method": "Plane-wave PAW DFT. rev-vdW-DF2 made the structures and vibrations, from starts that learned potentials proposed, and r²SCAN+rVV10, optB88-vdW and RPBE are single points on those structures. optB88-vdW is close kin to rev-vdW-DF2, so their agreement shows little, and RPBE has no dispersion, so it binds large fragments too weakly. A star marks what is adsorbed. Each fragment is alone in its cell on a clean face, where a film that grows is crowded and rough. Energies are electronic, with no zero-point energy unless they say so. The slab is Rh100, with its lowest 50 atoms held, in a cell of 1.57 nm² by 25 Å, with a dipole correction. Its k-mesh is 2×2 shifted for structures and 3×3 for energies, which are extrapolated from a Gaussian smearing of 0.2 eV. Each energy had a search for lower electronic states. rev-vdW-DF2's also tested for a magnet, and the other methods have spin only where it found one. Free molecules and solids were relaxed in rev-vdW-DF2 too, in cells and meshes of their own, and each method has one cutoff for them and the slab. Atoms count as bonded within 1.22 times the sum of their covalent radii plus 0.1 Å, and hollows of different stacking aren't told apart. Wavenumbers are with the slab held still, so by the reduced mass the stretch of a bond to one of its atoms is too low, by up to about half where that atom is much the lighter.", "search": "The learned potential PET-MAD relaxed 64 starts, which were made by docking it at random sites. It then tried 32 changes to the lowest. Another learned potential relaxed 96 more starts. DFT relaxed 5 of the proposed structures. Its state came from none of those searches' starts, but from a second search or a saddle's descent.", "known_errors": ["Against 9 binding energies of H, O and small molecules on Ru, Rh and Ir, derived from measurements, the mean absolute error was 0.33 eV (29% of the mean size) in rev-vdW-DF2, 0.49 (43%) in r²SCAN+rVV10, 0.33 (29%) in optB88-vdW and 0.29 (25%) in RPBE. In rev-vdW-DF2, all of them were too strong. RPBE's error is mostly that of NH₃ and two alkanes, which it binds too weakly or not at all. In rev-vdW-DF2, 7 differences between them of over 0.2 eV (0.61 on average) were 25% off, and 100% had the right sign. So rev-vdW-DF2 missed our pass mark (0.2 eV and 25%, with differences under 50% off and 85% right in sign). Trends between faces are barely tested. No measured case had a halogen, a precursor or a large ligand, or was on Mo or a compound.", "In all 26 whole reactions that were checked against tabulated enthalpies (of metal halides, carbonyls and RuO₄), all four methods put the way from the gaseous precursor to the film too far uphill, by a mean 1.6 to 1.9 eV a molecule (47% to 57% of the mean size). Their spread doesn't show this error, and how it's shared among the steps is unknown.", "A random 75 early fragments were searched again, about three times as hard and from another seed. In rev-vdW-DF2 that found a state over 0.1 eV lower (3% of a mean formation energy) in 6 of them, by at most 0.8 eV. The larger ones among them had had about 50 to 65 starts on PET-MAD, where later ones have 112."], "first_starts_that_became_something_else_on_PET-MAD": {"Rh(CH2CHCH2)(CH2CHCH)* + CH2CHCH2*": 10, "Rh(CH2CHCH2)2* + CH2CHCH*": 3, "RhH(CH2CHCH2)(CH2CHCH)(CH2CHC)* + H*": 1, "Rh(CH2CHCH2)2(CHCHCH)* + H*": 1, "others": 2}, "formation_energy_eV": {"reaction": "Rh(solid) + 9 CH4(g) → Rh(CH2CHCH2)2(CH2CHCH)* + 11 H2(g)", "rev-vdW-DF2": 7.31, "r²SCAN+rVV10": 7.87, "optB88-vdW": 7.28, "RPBE": 10.92, "range": "3.64 eV, 44% of their mean size (0.59 eV without RPBE)", "signs": "agree"}, "in_rev-vdW-DF2": {"bonded": "Rh to 3 Rh; C to 1 Rh (×6)", "bonds_to_the_slab_Å": {"Rh1–Rh(s)": [2.59, 2.6, 2.76], "C5–Rh(s)": [2.24], "C7–Rh(s)": [2.1], "C15–Rh(s)": [2.14], "C18–Rh(s)": [2.06], "C20–Rh(s)": [2.22], "C22–Rh(s)": [2.12]}, "own_bonds_Å": {"Rh1–C2": 2.06, "C2–C5": 1.47, "C5–C7": 1.47, "Rh1–C10": 2.17, "Rh1–C13": 2.21, "C10–C13": 1.41, "C13–C15": 1.47, "Rh1–C18": 2.08, "C18–C20": 1.45, "C20–C22": 1.47}, "bader_charge_e": -0.23, "bader_charges_e": {"Rh1": 0.38, "C2": -0.11, "C5": -0.08, "C7": -0.11, "C10": -0.1, "C13": -0.06, "C15": -0.1, "C18": -0.2, "C20": -0.09, "C22": -0.1}, "work_function_eV": {"clean": 5.42, "with_it": 4.53}, "d_band_centre_of_the_bonded_atoms_when_clean_eV": -1.77, "largest_move_of_a_slab_atom_Å": 0.25, "wavenumbers_cm-1": "65 78 99 118 121 149 155 162 184 186 210 291 315 322 357 359 371 422 434 454 468 484 539 555 598 624 634 638 742 746 854 878 882 902 907 920 926 947 960 972 982 993 995 1028 1117 1124 1161 1163 1179 1210 1310 1314 1356 1379 1381 1392 1401 1466 2893 2913 2917 2919 2938 2939 2970 2980 2990 2995 3003 3018 3044 3105", "poses_and_their_eV_above_it_on_the_structures_mesh": [["Rh to 3 Rh; C to 1 Rh (×6)", 0.0], ["Rh to 3 Rh; C to 1 Rh (×5); C to 2 Rh", 0.04], ["Rh to 3 Rh; C to 1 Rh (×7)", 0.18], ["Rh to 3 Rh; C to 1 Rh (×4); C to 2 Rh; H to 1 Rh", 0.26], ["Rh to 3 Rh; C to 1 Rh (×4); C to 2 Rh", 0.33]], "structure_Å": "Rh1 0.00 0.00 2.16; C2 1.29 1.20 3.23; H3 0.64 2.04 3.56; H4 1.62 0.60 4.09; C5 2.36 1.61 2.31; H6 3.27 0.99 2.39; C7 2.67 3.04 2.13; H8 1.87 3.72 2.48; H9 3.66 3.34 2.52; C10 -1.06 -0.37 4.01; H11 -0.89 0.44 4.72; H12 -0.82 -1.38 4.38; C13 -2.03 -0.21 3.00; H14 -2.48 0.78 2.88; C15 -2.72 -1.30 2.30; H16 -2.45 -2.30 2.66; H17 -3.82 -1.17 2.35; C18 0.44 -2.02 1.92; H19 -0.41 -2.60 2.31; C20 1.73 -2.66 2.12; H21 1.72 -3.61 2.69; C22 2.97 -1.89 2.11; H23 2.92 -0.91 2.60; H24 3.85 -2.46 2.46; Rh(s) 0.34 -1.36 -0.02; Rh(s) -1.02 1.04 0.00; Rh(s) 1.71 1.04 0.25; Rh(s) 3.02 3.35 0.09; Rh(s) -2.38 -1.30 0.19; Rh(s) 1.70 -3.65 0.13; Rh(s) 3.10 -1.34 0.08"}, "run_times": ["a search for a fragment's poses with the learned potential PET-MAD (124 atoms): 846 s on 16 vCPUs (AMD EPYC).", "relaxations with a learned potential, and not DFT (124 atoms): 31 s on one shared H100.", "rev-vdW-DF2 relaxation of a slab, 6 runs (100 to 124 atoms): 59 to 613 s each on 16 vCPUs (AMD EPYC).", "rev-vdW-DF2 single point on a slab, with a search for lower electronic states, 4 runs (100 to 124 atoms): 37 to 1,356 s each on 16 vCPUs (AMD EPYC, Intel Xeon).", "r²SCAN+rVV10 single point on a slab, with a search for lower electronic states, 2 runs (100 to 124 atoms): 352 to 394 s each on 16 vCPUs (AMD EPYC).", "optB88-vdW single point on a slab, with a search for lower electronic states, 2 runs (100 to 124 atoms): 75 to 122 s each on 16 vCPUs (AMD EPYC).", "RPBE single point on a slab, with a search for lower electronic states, 2 runs (100 to 124 atoms): 57 to 107 s each on 16 vCPUs (AMD EPYC).", "rev-vdW-DF2 force constants of an adsorbate by finite differences in the DFT code, 4 runs (124 atoms): 1,493 to 1,694 s each on 16 vCPUs (AMD EPYC)."]}